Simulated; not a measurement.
{"formula": "KNa2ScBr6", "space_group": "R3", "property": "orbital make-up of the electronic states", "method": {"name": "r²SCAN+rVV10, with Löwdin's projections of the states", "program": "our DFT code", "known_error": "In our tests on 61 crystals, our DFT code and VASP agreed within 0.05 eV on a centre and 1 point on a share nine times in ten, but another choice of orbitals often changes a share by 10 to 60% of itself, and typically moves a centre by 0.1 eV, or by 0.3 for an early metal's d and 0.7 for a metal's p."}, "notes": ["Our DFT code projects the states on free atoms' orbitals, made orthogonal by Löwdin's method, and our own script averages over energy, so counts and shares are approximate.", "A shell's centre is the mean energy of the middle 80% of its filled states, over all its element's atoms, and its marks are the means around their 10% and 90% points. Its count includes its share of the bonds, so a formally empty shell has one too.", "Energies are from the valence-band top, and states are counted down to −17 eV. A shell may have gaps between its marks, so its centre is a mean and needn't be a level. Weight in a distant band can pull a mark far out, and the centre too.", "The shares of the highest filled and the lowest empty state are means over any states that are degenerate with them. Those within 0.3 eV can differ, since a flatter band nearby can outweigh that state.", "The rest of the states lies in shells that aren't named, such as most elements' outer s, or in no orbital, as between the atoms. Most metals' empty p shells aren't projected on, so their neighbours' counts and shares take in part of that weight.", "The d shell of Sc is wide enough to take in part of the neighbours' states, so its weight in the filled states can be too high.", "These states are calculated without spin–orbit coupling, which would split Br 4p.", "The remaining notes are on the crystal's structure and ground state.", "The gap of a halide in r²SCAN+rVV10 is typically 25 to 35% too narrow, by our tests."], "values": {"filled_shells": {"K 3p": {"electrons_per_atom": 6.0, "centre_eV": -11.65, "lower_mark_eV": -11.8, "upper_mark_eV": -11.6}, "Sc 3d": {"electrons_per_atom": 1.5, "centre_eV": null, "lower_mark_eV": null, "upper_mark_eV": -1.0}, "Br 4p": {"electrons_per_atom": 5.6, "centre_eV": -1.04, "lower_mark_eV": -2.1, "upper_mark_eV": -0.1}}, "shares_within_0.3_eV_of_the_valence_band_top_percent": {"Br 4p": 99, "the rest": 1}, "shares_within_0.3_eV_of_the_conduction_band_bottom_percent": {"Sc 3d": 88, "Br 4p": 8, "the rest": 4}, "shares_of_the_highest_filled_state_percent": {"Br 4p": 99, "the rest": 1}, "shares_of_the_lowest_empty_state_percent": {"Sc 3d": 88, "Br 4p": 7, "the rest": 5}}, "structure": {"cell": {"a": 7.304, "c": 19.949}, "sites": [["K", "3a", 0, 0, 0], ["Na", "3a", 0, 0, 0.1911], ["Na", "3a", 0, 0, 0.7066], ["Sc", "3a", 0, 0, 0.5154], ["Br", "9b", 0.0327, 0.3583, 0.1087], ["Br", "9b", 0.0657, 0.702, 0.2645]], "relaxed_in": "r²SCAN+rVV10", "starting_structure": "a calculated one from the Alexandria database"}, "ground_state": {"method": "r²SCAN+rVV10", "program": "our DFT code", "energy_above_hull_meV_per_atom": 35, "magnetic_order": "none"}, "notes_on_the_results": {"notes": ["Part of Sc 3d lies far down, among the s bands, which pull its lower mark down to −8.2 eV, and can pull its centre too, which comes out at −1.74 eV, so neither is given as a value.", "The highest energy at which K 3p holds most of the states is −11.62 eV, and the next band begins 8.90 eV above that."]}, "run_times": {"this_property": ["Our DFT code, r²SCAN+rVV10 single point with density of states (10 atoms, 4×4×4 k-mesh, 9×9×9 k-mesh for the density of states): 33 s on 16 vCPUs (Intel Xeon)."]}}